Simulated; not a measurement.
{"formula": "Cu4Al", "space_group": "P2_13", "property": "Seebeck coefficient against doping and temperature", "of": {"carriers": "holes"}, "method": {"name": "Boltzmann equation at a constant relaxation time, on HSE06's bands with spin–orbit coupling, as our own script fitted them to its levels and r²SCAN's", "program": "The DFT code and BoltzTraP2 26.3.1", "known_error": "In our tests on five undoped semimetals at 300 K, it had the wrong sign in two, and missed the measured coefficients by 8 to 79 μV/K, while it gave another, Fe₂VAl, a false gap of about 1 eV. In later tests with the DFT code on ScAs and WSi₂, whose bands overlap by over 1 eV, it had the right signs, and missed their small coefficients by up to 7 μV/K. Our only test on a doped crystal whose bands overlap by over 0.1 eV in r²SCAN was Cu₃SbSe₄, which is really a semiconductor, and there it missed measured coefficients by up to 370 μV/K."}, "notes": ["Each mass is that of one parabolic band with as many holes and the same conductivity or Seebeck coefficient. Those are of the holes alone, and count the undoped crystal's own among them.", "While one sign of carrier conducts, the coefficient depends on how the relaxation time changes with energy, and not on its length. The second set of values has scattering in proportion to the density of states, which in doped crystals missed measurements by more, nearly always falling short, and sometimes had the wrong sign. Among undoped semimetals it had the measured sign in CoSi, NbP, NbAs, TaAs and ScAs, but on r²SCAN's bands not in Fe₂VAl.", "Doping only moves the Fermi level in the static crystal's bands, which is crude at 10²¹ per cm³. Phonon drag and polarons are left out, and whether the crystal can be so doped or so heated isn't calculated.", "The remaining notes are on the crystal's structure and ground state.", "A real form can lie above another if it is made at high pressure or temperature. DFT can also misrank two forms, as r²SCAN puts rutile above anatase, and hcp Co above bcc."], "caution": "Some of these results are doubtful; see the notes after them.", "structure": {"cell": {"a": 6.246}, "sites": [["Cu", "4a", 0.0587, 0.0587, 0.0587], ["Cu", "12b", 0.0493, 0.8748, 0.7023], ["Al", "4a", 0.6898, 0.6898, 0.6898]], "relaxed_in": "r²SCAN", "starting_structure": "a calculated one from the Materials Project"}, "values": {"net_doping_per_cm3": [1e+18, 1e+19, 1e+20, 1e+21], "seebeck_coefficient_microvolt_per_K": {"300 K": [1, 1, 1, 2], "600 K": [3, 3, 3, 3], "900 K": [3, 3, 3, 4]}, "seebeck_coefficient_with_scattering_by_density_of_states_microvolt_per_K": {"300 K": [-21, -21, -22, -30], "600 K": [-31, -31, -31, -34], "900 K": [-32, -32, -33, -34]}, "conductivity_over_relaxation_time_1e18_per_ohm_m_s": {"300 K": [410, 410, 410, 410], "600 K": [410, 410, 410, 410], "900 K": [410, 410, 410, 410]}, "undoped_seebeck_coefficient_microvolt_per_K": {"300 K": 1, "600 K": 3, "900 K": 3}, "undoped_seebeck_coefficient_with_scattering_by_density_of_states_microvolt_per_K": {"300 K": -21, "600 K": -31, "900 K": -32}, "undoped_conductivity_over_relaxation_time_1e18_per_ohm_m_s": {"300 K": 410, "600 K": 410, "900 K": 410}, "undoped_carriers_of_each_sign_per_cm3": {"300 K": 3.1e+21, "600 K": 3.1e+21, "900 K": 3.1e+21}, "fermi_level_below_the_valence_band_top_eV": {"300 K": [0.89, 0.89, 0.9, 0.95], "600 K": [0.88, 0.88, 0.89, 0.94], "900 K": [0.87, 0.87, 0.87, 0.93]}, "conductivity_mass_in_electron_masses": {"300 K": [0.41, 0.41, 0.41, 0.42], "600 K": [0.41, 0.41, 0.41, 0.42], "900 K": [0.41, 0.41, 0.41, 0.42]}, "seebeck_mass_in_electron_masses": {"300 K": [1.3, 1.3, 1.3, 1.4], "600 K": [1.2, 1.2, 1.3, 1.3], "900 K": [1.2, 1.2, 1.2, 1.2]}, "highest_power_factor_over_relaxation_time_1e10_W_per_m_K2_s": {"300 K": 0.22, "600 K": 0.35, "900 K": 0.59}, "doping_at_that_power_factor_per_cm3": {"300 K": 1e+21, "600 K": 1e+21, "900 K": 1e+21}, "seebeck_coefficient_at_that_power_factor_microvolt_per_K": {"300 K": 2, "600 K": 3, "900 K": 4}, "overlap_of_these_bands_eV": 1.39}, "ground_state": {"method": "r²SCAN", "program": "dft", "energy_above_hull_meV_per_atom": 39, "magnetic_order": "none"}, "notes_on_the_results": {"notes": ["The bands are r²SCAN's, corrected by a fit to HSE06's own levels at 58 k-points. Near the edges the fit misses a point that is left out of it by about 13 meV, on average.", "The bands have an overlap of 1.39 eV, against an overlap of 1.08 eV in r²SCAN with spin–orbit coupling. A narrow gap or an overlap can change much with the method, and these results with it.", "Within 0.3 eV of their top, the valence bands have maxima at R (one valley, shared by 2 bands). Valleys with a barrier of under 15 meV between them count as one.", "BoltzTraP2 interpolated the bands from 623 k-points that symmetry leaves distinct, and misses further points in and around the overlap by about 11 meV.", "If the real crystal has a gap, even HSE06 may leave it too narrow or closed, since the structure was relaxed without one, which can move the bonds that set it.", "The undoped crystal's own electrons and holes change the coefficient by 10 μV/K or more up to 10²¹ per cm³ at 300 K, up to 10²¹ at 600 K and up to 10²¹ at 900 K, and the second set's often at heavier doping and lower temperature too. Those values hang on the overlap, and on giving electrons and holes the same relaxation time.", "The undoped values hang on the overlap, and the coefficient above all on the assumption that electrons and holes have the same relaxation time. At 300, 600 and 900 K the two sets disagree even in its sign, so the bands alone don't settle it.", "The highest power factor is sought among the dopings of 10¹⁷ to 10²¹ per cm³ that give the coefficient the carriers' own sign, and leave the Fermi level within 0.5 eV of the overlap. At 300, 600 and 900 K it is still rising at one of those limits. At 300, 600 and 900 K its coefficient is under 100 μV/K in size, so the carriers' own conduction of heat would leave a poor thermoelectric.", "The remaining notes are on the crystal's structure and ground state.", "Another structure of this formula, one built by analogy with a form of CuAu₃Al, in space group P2_1/m, lies 38 meV per atom below the crystal."]}, "run_times": {"this_property": ["r²SCAN+SOC single point with band energies, 18 runs (20 atoms, 250 k-points): from 27 s (bands at 4 k-points) to 2.9 min (bands at 50 k-points) on 16 vCPUs, summing to 27 min.", "Gaussian-process model of a hybrid's correction to the bands, 5 runs: 2 s each on 4 vCPUs (Intel Xeon), summing to 10 s.", "HSE06+SOC single point with band energies, 9 runs (20 atoms, 3×3×3 k-mesh, bands at 6 k-points, light settings): 4.0 to 9.5 min each on 16 vCPUs (Intel Xeon), summing to 56 min.", "BoltzTraP2, band interpolation and Boltzmann transport (20 atoms, 28 bands, 623 irreducible k-points): 23 s on 4 vCPUs (Intel Xeon).", "BoltzTraP2, band interpolation and search for valleys (20 atoms, 28 bands, 623 irreducible k-points): 16 s on 4 vCPUs (Intel Xeon).", "Together these used 22 vCPU-hours."]}}